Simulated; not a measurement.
{"formula": "CaAg5Zn2", "space_group": "Immm", "property": "plasma frequency and Fermi velocity", "method": {"name": "r²SCAN", "program": "The DFT code and BoltzTraP2 26.3.1", "known_error": "In our tests on 28 metals, its plasma frequencies missed the measured ones by 13% in the median and were mostly too high, most of all in the magnets Fe and FeSn, at 1.7 and 2.6 times the measured."}, "notes": ["BoltzTraP2 interpolated the bands from 4246 irreducible k-points. The sums over the Fermi surface are at 300 K, without spin–orbit coupling. The plasma frequency is Drude's, unscreened. All electrons are taken to have one mean free path λ, which isn't calculated. Correlations that make electrons heavier are left out."], "values": {"plasma_frequency_eV": 5.47, "rms_fermi_velocity_1e5_m_per_s": 8.01, "resistivity_times_mean_free_path_1e-16_ohm_m2": 14.1, "lowest_plasma_frequency_eV": 5.33, "highest_plasma_frequency_eV": 5.73, "resistivity_times_mean_free_path_along_best_axis_1e-16_ohm_m2": 13.5, "resistivity_times_mean_free_path_along_worst_axis_1e-16_ohm_m2": 14.7}, "structure": {"cell": {"a": 3.963, "b": 7.702, "c": 10.086}, "sites": [["Ca", "2a", 0, 0, 0], ["Ag", "2d", 0.5, 0, 0.5], ["Ag", "8l", 0, 0.1919, 0.3546], ["Zn", "4j", 0.5, 0, 0.2406]], "relaxed_in": "r²SCAN", "starting_structure": "a calculated one from the Alexandria database"}, "ground_state": {"method": "r²SCAN", "program": "dft", "energy_above_hull_meV_per_atom": 76, "magnetic_order": "none"}, "notes_on_the_results": {"notes": ["The plasma frequency is 5.73 eV along c, 5.34 along a and 5.33 along b, with a root mean square of 5.47. On their own k-mesh, these sums have 0.34 states per eV and atom at the Fermi level.", "The resistivity times λ is 13.5 × 10⁻¹⁶ Ω m² along c, 14.2 along b and 14.7 along a, with a harmonic mean of 14.1."]}, "run_times": {"this_property": ["r²SCAN single point with band energies (8 atoms, 288 k-points, bands at 98 k-points): 19 s on 4 vCPUs (AMD EPYC).", "r²SCAN single point with band energies, 12 runs (8 atoms, 288 k-points): from 12 s to 29 s (both of those: bands at 320 k-points) on 16 vCPUs, summing to 3.9 min.", "BoltzTraP2, band interpolation and Boltzmann transport, 4 runs (8 atoms, 5 bands): from 10 s (250 irreducible k-points) to 21 s (1,642 irreducible k-points) on 4 vCPUs (AMD EPYC), summing to 56 s.", "BoltzTraP2, band interpolation and Boltzmann transport (8 atoms, 5 bands, 4,246 irreducible k-points): 61 s on 32 vCPUs (Intel Xeon).", "Together these used 99 vCPU-minutes."]}}